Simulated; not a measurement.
{"formula": "Ca2Si", "space_group": "Pnma", "property": "doping limits", "method": {"name": "r²SCAN supercells of the charged native defects, at one k-point, corrected for their size, and set against HSE06's band edges", "program": "VASP 6.6.1, with our DFT code for the band edges and the permittivity, and pydefect 0.10.1 for the correction", "known_error": "Where two crystals' limits differed by 0.75 eV or more, the one with the lower value had reached the higher measured carrier density in 26 of 26 p-type pairs, mostly against three oxides, and 36 of 47 n-type ones, and in wide gaps the limits can be too hopeful by 0.7 eV or more."}, "notes": ["A limit is the Fermi level at which the first of these native defects costs nothing, and says nothing of whether a dopant dissolves or is shallow."], "structure": {"cell": {"a": 7.619, "b": 4.815, "c": 9.007}, "sites": [["Ca", "4c", 0.0194, 0.25, 0.1776], ["Ca", "4c", 0.1537, 0.25, 0.5751], ["Si", "4c", 0.2534, 0.25, 0.8958]], "relaxed_in": "r²SCAN", "starting_structure": "a calculated one from the Materials Project"}, "values": {"host_band_gap_eV": 0.71, "p_type_limit_above_valence_band_eV": -0.33, "n_type_limit_below_conduction_band_eV": -0.64, "growth_for_these_limits": "the best for each doping"}, "ground_state": {"method": "r²SCAN", "program": "our DFT code", "energy_above_hull_meV_per_atom": 0, "magnetic_order": "none"}, "notes_on_the_results": {"notes": ["The limits are from vacancies of Ca and Si; interstitial Ca and Si; the antisites Si on Ca and Ca on Si. Net charges are in brackets, with any spin. With its electrons paired, each is taken at its usual charges, or, if it has none, at growing charges of both signs, up to one that is too great for it, and beyond 4 only as far as its ions' full charges lead. Unpaired electrons are tried where one of those states has a level for them. A listed state needn't be the defect's stable one anywhere in the gap, and at a high charge may include carriers that the host traps beside it. The supercell has 48 atoms, and its images lie 11.8 Å apart. There, at one mean-value k-point, away from Γ, VASP relaxed 84 defect structures with PBEsol, and then, with r²SCAN, each defect's best at each charge that it held. A relaxation stops, often at its first step in the second functional, once it is predicted to gain under 4 meV more in the first or 8 meV in the second, and that gain is counted. One that runs out of steps may have up to 50 meV left. The size correction (after Kumagai and Oba) uses a static permittivity of 23 to 27 by axis, from our DFT code's perturbation theory with r²SCAN. That functional gives this crystal a direct gap of only 0.54 eV, so the permittivity is a rough one, from a coarse k-mesh that avoids the points of high symmetry.", "Aligned by the mean electrostatic potential, HSE06's valence-band top lies 0.10 eV below r²SCAN's, and its conduction-band bottom 0.07 eV above r²SCAN's, whose gap is 0.54 eV with the supercell's settings. The chemical potentials are bounded by the crystal's competing phases, calculated in our DFT code with r²SCAN at 0 K. Any lower form of its own formula is ignored.", "p-type limit: −0.33 eV, counted from the valence-band top into the gap, and so inside the band. Only with the Fermi level there would the Si vacancy (3+, spin 1/2) cost nothing. This is in the growth that favours p-type doping most, with chemical potentials, counted from the elements at 0 K, of −0.39 eV for Ca and −0.86 eV for Si, in equilibrium with solid Ca₅Si₃ from the Materials Project.", "In that growth, with the Fermi level at the valence-band top, the formation energies, in the order in which the donors would pin it, are 0.99 eV for the Si vacancy (3+, spin 1/2), 0.67 eV for the Si vacancy (2+), 2.74 eV for Ca on Si (4+), 2.87 eV for interstitial Si (4+), 1.51 eV for Si on Ca (2+), 2.32 eV for interstitial Si (3+, spin 1/2), 1.67 eV for interstitial Si (2+), 2.52 eV for Ca on Si (3+, spin 1/2), 1.85 eV for interstitial Ca (2+), 1.08 eV for the Si vacancy (+, spin 1/2), 2.69 eV for Ca on Si (2+, spin 1), 1.71 eV for interstitial Si (+, spin 1/2), 1.76 eV for Si on Ca (+, spin 1/2) and 3.29 eV for Ca on Si (+, spin 1/2). Where a defect costs more at a greater charge, by these energies it never takes that charge with the Fermi level in the gap. Around the Si vacancy (3+, spin 1/2), its 9 nearest Ca (at first 2.98 to 3.56 Å away) move by up to 0.4 Å outwards and 0.1 Å inwards.", "n-type limit: −0.64 eV, counted from the conduction-band bottom into the gap, and so inside the band. Only with the Fermi level there would the Ca vacancy (2−) cost nothing. This is in the growth that favours n-type doping most, with chemical potentials, counted from the elements at 0 K, of 0.00 eV for Ca and −1.63 eV for Si, in equilibrium with elemental Ca.", "In that growth, with the Fermi level at the conduction-band bottom, the formation energies, in the order in which the acceptors would pin it, are 1.27 eV for the Ca vacancy (2−), 4.40 eV for Si on Ca (4−), 3.66 eV for Si on Ca (3−, spin 1/2), 2.51 eV for interstitial Si (2−), 3.38 eV for Si on Ca (2−), 2.61 eV for interstitial Si (−, spin 1/2) and 3.37 eV for Si on Ca (−, spin 1/2). Where a defect costs more at a greater charge, by these energies it never takes that charge with the Fermi level in the gap. Around the Ca vacancy (2−), its 5 nearest Si (at first 3.10 to 3.56 Å away) move about 0.25 Å outwards, and its 6 nearest Ca (at first 3.54 to 3.72 Å away) move by up to 0.4 Å inwards.", "The Si vacancy (4+), Si on Ca (4+), Si on Ca (3+), Ca on Si (6+) and Ca on Si (5+) are left out, since each doesn't hold that charge here, and takes electrons from the valence band or from distant atoms. The Si vacancy (4−), the Si vacancy (2−), the Si vacancy (3−), the Si vacancy (−), interstitial Si (4−), interstitial Si (3−), Si on Ca (6−), Si on Ca (5−), Ca on Si (2−) and Ca on Si (−) are left out, since each doesn't hold that charge here, and gives electrons to the conduction band or to distant atoms. Whether a defect holds a charge was tested only in PBEsol or r²SCAN, so a state that is left out might be held with the Fermi level between r²SCAN's band edge and HSE06's. Both limits lie beyond r²SCAN's own band edges, so such a state could pin the Fermi level sooner. A hole or an electron in a wide orbital that is made of a band's own states is taken to move with that band's edge from r²SCAN to HSE06. The formation energies above include that change, which is 0.10 eV for the Si vacancy (3+, spin 1/2), 0.20 eV for interstitial Si (4+), 0.13 eV for Si on Ca (4−) and 0.07 eV for Si on Ca (3−, spin 1/2).", "The remaining notes are on the crystal's structure and ground state.", "At its size, the gap in r²SCAN is typically 20 to 40% too narrow, by our tests, and can be under half the real one."]}, "run_times": {"this_property": ["Our DFT code, r²SCAN single point (12 atoms, 45 k-points): 7 s on 4 vCPUs (AMD EPYC).", "Our DFT code, HSE06 single point with band energies (12 atoms, 54 k-points, bands at 2 k-points): 88 s on 16 vCPUs (AMD EPYC).", "Our DFT code, r²SCAN single point with band energies (12 atoms, 72 k-points, bands at 4 k-points): 14 s on 4 vCPUs (AMD EPYC).", "Our DFT code, r²SCAN DFPT permittivity and Born charges with their ground state (12 atoms, 45 k-points): 2.3 min on 16 vCPUs (AMD EPYC).", "Our DFT code, r²SCAN DFPT Γ-point phonons with their ground state (12 atoms, 45 k-points): 6.8 min on 16 vCPUs (AMD EPYC).", "pydefect, finite-size charge corrections, 108 runs: 2 to 4 s each on 4 vCPUs, summing to 3.9 min.", "Its runs, timed or not, include those on the perfect crystal, and any on an element, but not those behind its hull of competing phases."]}}